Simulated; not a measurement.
{"formula": "RhAsS", "space_group": "P2_13", "property": "lattice thermal conductivity", "of": {"temperature_K": 300}, "method": {"name": "the phonons' Boltzmann equation with three-phonon, four-phonon and isotope scattering, and wave-like tunnelling between branches, on forces from r²SCAN", "program": "The DFT code, phono3py 4.13 and FourPhonon 1.3, with our own scripts for the force constants", "known_error": "In our test of r²SCAN near 300 K on 44 crystals that are bonded in three dimensions, it lay typically 13% above single crystals' measured values and 50% above polycrystals', and one in ten was off by a factor of 2."}, "notes": ["The conductivity is a mean over directions, for the perfect lattice as it is at 0 K, whether or not that survives to this temperature.", "The force constants were fitted to the forces in 90 randomly displaced supercells, with Born charges found by perturbation theory with r²SCAN.", "The strongest bonds set the cubic forces' share, which says little of a loosely held atom.", "The carriers' medians are weighted by the heat that each mode carries, and that of the free path needn't be the product of the other two. These medians follow whichever modes still carry the heat, so more scattering can raise them.", "Branches are counted from the lowest at each wavevector.", "The phonons' mesh has 729 wavevectors, and a listed mode's share of the heat is that of all its equivalent wavevectors together. The modes nearest Γ also stand for the longer waves that the mesh misses, so their shares, and those of the lowest frequencies, depend on the mesh.", "The grains' walls are taken to scatter every phonon.", "The crystal is taken as perfectly ordered, and any mixing of its elements on one kind of site, as in a solid solution, would usually lower the conductivity, and greatly if their masses differ widely.", "Wavevectors q are in the reciprocal axes of the conventional cell.", "The remaining notes are on the crystal's structure and ground state.", "The gap in r²SCAN is typically 20 to 30% too narrow, by our tests."], "structure": {"cell": {"a": 5.808}, "sites": [["Rh", "4a", 0.2526, 0.2526, 0.2526], ["As", "4a", 0.6347, 0.6347, 0.6347], ["S", "4a", 0.8628, 0.8628, 0.8628]], "relaxed_in": "r²SCAN", "starting_structure": "a calculated one from the Materials Project"}, "values": {"conductivity_W_per_m_K": 29, "isotopically_pure_conductivity_W_per_m_K": 29, "conductivity_in_100_nm_grains_W_per_m_K": 13, "frequency_below_which_heat_is_carried_in_100_nm_grains_cm-1": {"50%": 107, "90%": 177}, "percent_of_heat_by_the_lowest_three_branches_in_100_nm_grains": 70, "lattice_thermal_diffusivity_mm2_per_s": 13, "isochoric_heat_capacity_MJ_per_m3_K": 2.24, "heat_carriers": {"median_free_path_nm": 140, "median_speed_km_per_s": 3.4, "median_lifetime_ps": 34, "percent_of_heat_capacity_that_carries_half_the_heat": 2.0}, "frequency_below_which_heat_is_carried_cm-1": {"50%": 88, "90%": 147}, "percent_of_heat_by_frequency_cm-1": {"0 to 40": 10, "40 to 60": 18, "60 to 80": 15, "80 to 100": 20, "100 to 120": 17, "120 to 140": 9, "140 to 160": 4, "160 to 180": 3, "over 180": 5}, "percent_of_heat_by_branch": {"1": 35, "2": 25, "3": 23, "4": 6, "5": 3, "6": 1, "7 to 36": 8}, "modes_that_carry_the_most_heat": [{"branch": 3, "at": "q = (1/9, 1/9, 0)", "equivalent_wavevectors": 12, "frequency_cm-1": 56, "speed_km_per_s": 6.0, "lifetime_ps": 55, "percent_of_heat": 3.7}, {"branch": 3, "at": "q = (1/9, 0, 0)", "equivalent_wavevectors": 6, "frequency_cm-1": 44, "speed_km_per_s": 6.7, "lifetime_ps": 73, "percent_of_heat": 3.6}, {"branch": 2, "at": "q = (1/9, 0, 0)", "equivalent_wavevectors": 6, "frequency_cm-1": 22, "speed_km_per_s": 3.4, "lifetime_ps": 220, "percent_of_heat": 2.8}, {"branch": 1, "at": "q = (1/9, 1/9, 0)", "equivalent_wavevectors": 12, "frequency_cm-1": 31, "speed_km_per_s": 3.4, "lifetime_ps": 120, "percent_of_heat": 2.7}, {"branch": 1, "at": "q = (1/9, 0, 0)", "equivalent_wavevectors": 6, "frequency_cm-1": 21, "speed_km_per_s": 3.4, "lifetime_ps": 210, "percent_of_heat": 2.7}, {"branch": 3, "at": "q = (2/9, 1/9, 1/9)", "equivalent_wavevectors": 24, "frequency_cm-1": 94, "speed_km_per_s": 5.3, "lifetime_ps": 33, "percent_of_heat": 2.6}, {"branch": 2, "at": "q = (1/9, 1/9, 0)", "equivalent_wavevectors": 12, "frequency_cm-1": 39, "speed_km_per_s": 4.2, "lifetime_ps": 62, "percent_of_heat": 2.1}, {"branch": 3, "at": "q = (1/9, 1/9, 1/9)", "equivalent_wavevectors": 8, "frequency_cm-1": 66, "speed_km_per_s": 5.8, "lifetime_ps": 50, "percent_of_heat": 1.8}], "heat_capacity_weighted_anharmonic_linewidth_percent_of_frequency": 0.26, "cubic_forces_at_classical_thermal_displacements_percent_of_harmonic": 11, "four_phonon_percent_of_heat_carrying_phonons_scattering": 2, "tunnelling_percent_of_conductivity": 0}, "ground_state": {"method": "r²SCAN", "program": "dft", "energy_above_hull_meV_per_atom": 7, "magnetic_order": "none"}, "notes_on_the_results": {"notes": ["The conductivity would be 2% higher without four-phonon scattering, and unchanged in the relaxation-time approximation.", "Our own correction for the longest sound waves, which phono3py's mesh samples poorly, gives 9% of the conductivity.", "By the fitted force constants, the lowest optical mode at Γ is 146 cm⁻¹, with 47% of its kinetic energy on Rh and 43% on As; and the lowest mode of the waves that double the cell, at X, is 94 cm⁻¹, moving the atoms mostly across the wavevector, with 48% of its kinetic energy on Rh, 39% on As and 13% on S. A mode can be low because its atoms are heavy, so these shares needn't show which atom is held most loosely.", "A separate calculation of its harmonic spectrum, by frozen waves, found no imaginary mode at its own wavevectors.", "The remaining notes are on the crystal's structure and ground state.", "The crystal lies 7 meV per atom above another structure of this formula, one built by analogy with a form of CoAsS, in space group Pca2_1."]}, "run_times": {"this_property": ["Drawing of randomly displaced supercells: 1 s on 4 vCPUs (Intel Xeon).", "r²SCAN single point, 68 runs: from 9 s (48 atoms, 2×2×2 k-mesh) to 29 s (60 atoms, 12 k-points) on 16 vCPUs (AMD EPYC), summing to 17 min.", "r²SCAN single point, 26 runs: from 23 s (36 atoms, 2×2×2 k-mesh) to 41 s (48 atoms, 6 k-points) on 4 vCPUs (AMD EPYC), summing to 13 min.", "r²SCAN DFPT permittivity and Born charges with their ground state (12 atoms, 5×5×5 k-mesh, further k-points of its own for the field's response): 14 s on 16 vCPUs (AMD EPYC).", "phono3py and FourPhonon, phonon Boltzmann transport with three-phonon scattering and randomly sampled four-phonon processes, after a fit of force constants to given forces (12 atoms, 729 three-phonon q-points): 93 s on 16 vCPUs (AMD EPYC).", "Together these used 6.0 vCPU-hours."]}}